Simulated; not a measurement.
{"formula": "LaPdSb", "space_group": "P6_3/mmc", "property": "phonon spectrum", "method": {"name": "harmonic phonons by finite displacements in r²SCAN+rVV10", "program": "Our DFT code for the forces and phonopy 4.13 for the interpolation, with our own scripts for the force constants and sums", "known_error": "In our tests of r²SCAN, 11 of 136 crystals with a measured structure had an imaginary mode, and in 7 crystals whose lowest mode was at 20i to 73i cm⁻¹, VASP's lay within 9 cm⁻¹ of it."}, "notes": ["The force constants are from frozen waves at 8 distinct wavevectors, on a superlattice that is at least 16 Å across.", "The electrons are smeared by 0.15 eV, which weakens any anomaly that comes from the Fermi surface.", "The zone's boundary is listed only where a wave doubles the cell.", "In a metal an imaginary mode can depend on the functional: in our test on a compound without moments, one of about 70i cm⁻¹ in r²SCAN was a real 75 in PBEsol.", "The k-points can move a metal's low modes far: in our tests a denser mesh raised one by half in one metal, and made a large imaginary one real in another.", "The dispersion's lines are in the reciprocal axes of the conventional cell, and run from Γ up to the wave that doubles the primitive cell. A point with * is interpolated, which is least sure for the lowest branches, and can make a real mode imaginary.", "A negative frequency is an imaginary one.", "The values leave out spin–orbit coupling."], "caution": "Some of these results are doubtful; see the notes after them.", "structure": {"cell": {"a": 4.612, "c": 8.206}, "sites": [["La", "2a", 0, 0, 0], ["Pd", "2c", "1/3", "2/3", 0.25], ["Sb", "2d", "1/3", "2/3", 0.75]], "relaxed_in": "r²SCAN+rVV10", "starting_structure": "a calculated one from the Materials Project"}, "values": {"has_imaginary_modes": true, "most_imaginary_frequency_cm-1": -33, "most_imaginary_at": "Γ", "highest_frequency_cm-1": 201, "optical_frequencies_at_gamma_cm-1": [-33, 48, 69, 69, 79, 79, 99, 99, 102, 114, 149, 186, 186, 187, 187], "frequencies_at_zone_boundary_cm-1": {"A": [33, 33, 42, 42, 42, 42, 71, 71, 94, 94, 94, 94, 146, 146, 187, 187, 187, 187], "M": [39, 42, 61, 62, 71, 78, 86, 91, 91, 96, 115, 119, 123, 131, 176, 180, 193, 196], "L": [56, 56, 57, 57, 70, 70, 91, 91, 93, 93, 111, 111, 129, 129, 178, 178, 195, 195]}, "dispersion_cm-1": {"(ζ, 0, 0)": {"ζ = 0": [-33, 0, 0, 0, 48, 69, 69, 79, 79, 99, 99, 102, 114, 149, 186, 186, 187, 187], "ζ = 1/8*": [-18, 19, 22, 46, 52, 68, 75, 76, 81, 100, 105, 109, 112, 142, 185, 187, 189, 190], "ζ = 1/4": [35, 36, 41, 58, 67, 67, 82, 83, 94, 99, 106, 110, 120, 130, 181, 189, 190, 193], "ζ = 3/8*": [42, 43, 55, 62, 69, 71, 85, 95, 97, 98, 110, 113, 121, 130, 177, 185, 192, 196], "ζ = 1/2": [39, 42, 61, 62, 71, 78, 86, 91, 91, 96, 115, 119, 123, 131, 176, 180, 193, 196]}, "(ζ, ζ, 0)": {"ζ = 0": [-33, 0, 0, 0, 48, 69, 69, 79, 79, 99, 99, 102, 114, 149, 186, 186, 187, 187], "ζ = 1/6*": [43, 47, 50, 58, 64, 66, 81, 87, 101, 105, 108, 110, 120, 125, 178, 186, 193, 196], "ζ = 1/4": [50, 53, 63, 63, 66, 74, 82, 91, 101, 111, 112, 117, 126, 126, 170, 175, 197, 200], "ζ = 1/3*": [50, 50, 60, 69, 69, 81, 87, 95, 95, 109, 109, 119, 133, 133, 166, 166, 199, 201], "ζ = 1/2": [39, 42, 61, 62, 71, 78, 86, 91, 91, 96, 115, 119, 123, 131, 176, 180, 193, 196]}, "(0, 0, ζ)": {"ζ = 0": [-33, 0, 0, 0, 48, 69, 69, 79, 79, 99, 99, 102, 114, 149, 186, 186, 187, 187], "ζ = 1/8*": [-29, 11, 11, 19, 48, 66, 66, 82, 82, 99, 99, 99, 117, 150, 186, 186, 187, 187], "ζ = 1/4*": [-17, 22, 22, 39, 45, 59, 59, 87, 87, 92, 98, 98, 126, 152, 186, 186, 187, 187], "ζ = 3/8*": [20, 32, 32, 41, 51, 51, 56, 82, 91, 91, 96, 96, 137, 151, 187, 187, 187, 187], "ζ = 1/2": [33, 33, 42, 42, 42, 42, 71, 71, 94, 94, 94, 94, 146, 146, 187, 187, 187, 187]}}, "density_of_states": {"bin_width_cm-1": 20, "percent_of_modes": [0, 2, 17, 15, 16, 18, 9, 0, 6, 16, 0], "percent_imaginary": 0.2}, "mean_frequency_cm-1": null, "zero_point_energy_meV_per_atom": null, "vibrational_entropy_J_per_K_mol_atoms": null, "isochoric_heat_capacity_J_per_K_mol_atoms": null}, "ground_state": {"method": "r²SCAN+rVV10", "program": "our DFT code", "energy_above_hull_meV_per_atom": 0, "magnetic_order": "none"}, "notes_on_the_results": {"notes": ["The imaginary modes weren't calculated again with more k-points, although too few can make one where the bands are steep.", "There are imaginary modes at 1 of the 8 wavevectors that were calculated. The lowest calculated mode is 33i cm⁻¹ at Γ. It has 63% of its kinetic energy on Pd and 35% on Sb, and moves the atoms mostly along c. Pd moves furthest. So the crystal, as calculated, would distort at 0 K, unless zero-point motion prevents it. Heat can make such a structure stable, which harmonic phonons can't show.", "The sums over the modes don't count as values, since they need every mode to be real. With every imaginary mode, which is 0.2% of all, taken as a real one of the same size, the sums over the zone give a mean frequency of 107 cm⁻¹, a zero-point energy of 19.9 meV per atom, and at 298 K an entropy of 44.6 and a heat capacity of 24.3 J/(K·mol of atoms). The lowest gap in the spectrum runs from 152 to 166 cm⁻¹.", "It's calculated as a metal, without LO–TO splitting, so if the real crystal has a gap, the top of each band of modes may be too low."]}, "run_times": {"this_property": ["Our DFT code, r²SCAN+rVV10 single point (6 atoms, 864 k-points): 22 s on 4 vCPUs (AMD EPYC).", "Our DFT code, r²SCAN+rVV10 single point, 27 runs: from 30 s (6 atoms, 864 k-points) to 3.1 min (24 atoms, 216 k-points) on 16 vCPUs (AMD EPYC), summing to 46 min.", "phonopy, phonon spectrum and thermal properties from given force constants (6 atoms): 1 s on 4 vCPUs (Intel Xeon).", "phonopy, phonon density of states from given force constants (6 atoms): 2 s on 4 vCPUs (Intel Xeon).", "phonopy, phonon dispersion from given force constants (6 atoms): 1 s on 4 vCPUs (Intel Xeon).", "Together these used 12 vCPU-hours."]}}